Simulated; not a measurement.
{"formula": "Rb4RhSbCl12", "space_group": "P4/mmm", "property": "spin–orbit splittings at the band edges", "method": {"name": "r²SCAN with spin–orbit coupling", "program": "dft", "known_error": "In our tests on 11 semiconductors with no atom heavier than tellurium, r²SCAN's split-off energies were typically 5% under the measured ones (in Carrier and Wei, arXiv:cond-mat/0403409), while its gaps are usually too narrow, and its spin splittings have had only one test against measurement (Sakano et al., arXiv:1205.3005)."}, "notes": ["The bands, and so the gap, were made self-consistent with spin–orbit coupling, with no atom moved.", "The crystal has an inversion, which with time reversal keeps every level twofold, so no band's spins are split."], "caution": "The crystal's structure or ground state is in some doubt; see the notes after the results.", "values": {"r²SCAN_gap_without_the_coupling_eV": 0.11, "r²SCAN_gap_with_the_coupling_eV": 0.1, "valence_top_at": "A", "conduction_bottom_at": "Γ", "valence_spin_splitting_meV": 0, "valence_spin_splitting_coefficient_α_eV_Å": 0, "conduction_spin_splitting_meV": 0, "conduction_spin_splitting_coefficient_α_eV_Å": 0}, "structure": {"cell": {"a": 6.994, "c": 9.917}, "sites": [["Rb", "4i", 0, 0.5, 0.2229], ["Rh", "1a", 0, 0, 0], ["Sb", "1d", 0.5, 0.5, 0.5], ["Cl", "2g", 0, 0, 0.2381], ["Cl", "2h", 0.5, 0.5, 0.2585], ["Cl", "4j", 0.2383, 0.2383, 0], ["Cl", "4k", 0.258, 0.258, 0.5]], "relaxed_in": "r²SCAN+rVV10", "starting_structure": "a calculated one from the Materials Project"}, "ground_state": {"method": "r²SCAN+rVV10", "program": "dft", "energy_above_hull_meV_per_atom": 0, "magnetic_order": "none"}, "notes_on_the_results": {"notes": ["Without the coupling, the valence edge at M has three levels within 244 meV. With it, the second pair of levels there lies 261 meV lower than the first, and the third 353 meV lower. The closest fit to one threefold level has a split-off energy of 202 meV, with the reverse of the coupling's sign in p orbitals. That doesn't count as a value, since unrelated levels can fit an energy so far under their spread by chance.", "Without the coupling, the conduction edge isn't a threefold level that lies clear of the other bands, so it gets no split-off energy.", "The remaining notes are on the crystal's structure and ground state.", "In r²SCAN+rVV10, a gap as narrow as this crystal's is often half the real one, or less."]}, "run_times": {"this_property": ["r²SCAN single point, 2 runs (18 atoms): 16 s (36 k-points) and 27 s (96 k-points) on 4 vCPUs (Intel Xeon).", "r²SCAN single point with band energies (18 atoms, 64 k-points, bands at 39 k-points): 17 s on 16 vCPUs (Intel Xeon).", "r²SCAN single point with band energies (18 atoms, 64 k-points, bands at 6 k-points): 27 s on 4 vCPUs (Intel Xeon).", "r²SCAN+SOC single point with band energies (18 atoms, 36 k-points, with a search for the band edges over many further k-points): 29 s on 16 vCPUs (Intel Xeon).", "Together these used 17 vCPU-minutes."]}}